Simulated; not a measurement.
{"material": "amorphous Hf₄₃La₃₈Al₁₉ oxynitride with 26% N", "family": "amorphous high-κ oxides", "design": {"base": "Hf", "second": "La", "second_percent": 38, "third": "Al", "third_percent": 19, "fourth": null, "fourth_percent": 0, "nitrogen": 26}, "nominal_atomic_percent": {"Al": 7.55, "Hf": 17.08, "La": 15.09, "N": 15.67, "O": 44.61}, "method": "One cell of this glass, which learned potentials quenched from the melt and DFT then relaxed. One cell's values scatter about the glass's. Springs kept the hot anions from pairing. So fast a quench leaves more disorder than a real glass has, and the composition may really crystallise or unmix. VASP then calculated the cells in r²SCAN+rVV10 at one k-point, without spin. A cell counts as relaxed if no force is over 0.15 eV/Å. A learned potential proposes how the ions follow a strain or a field, and directions in which it slides are pinned. That can leave one cell's modulus a fifth too high. The moduli are Voigt's averages, an upper bound. Neighbours are counted within 1.32 times the cation's usual distance to its three nearest anions, and their means are over the cations. The mean bond length averages each kind of bond's median. The formation energy is from the elements' crystals and molecules, whose runs had their own cutoff and k-meshes, with no correction. The electrons' responses are plain r²SCAN's. The spectrum is of independent electrons on a finer mesh, with the empty bands raised by HSE06's shift. Tauc's line is fitted where α is 30,000 to 200,000 per cm, and no gap is given where it ends well below the cells' lowest transitions. The index is at 633 nm, from ε∞ in a finite field, with that spectrum's dispersion.", "check_against_measurements": {"summary": "Against measurements on dense films and bulk glasses of oxides and oxynitrides, this method's mean error, and its root-mean-square error in a change, were: density 1% low and 5% (45 cases); Young's modulus 18% low and 21% (29 cases); index 1% high and 3% (34 cases); dielectric constant κ 3% low and 37% (76 cases); Tauc gap 13% low and 23% (31 cases, and 1 with no value). Over amorphous materials of all sorts, they were 1% high and 2% for 50 bond lengths, and 1% high and 13% for 53 coordination numbers. No formation energy or thermal conductivity was compared.", "properties": {"density": {"bar": "met", "least_change_taken_as_resolved": "12%"}, "Young's modulus": {"bar": "missed, with an error in a change of 21% (23% among films), against a bar of 11% and 64% for predicting no change", "least_change_taken_as_resolved": "26%"}, "refractive index": {"bar": "missed, with an error in a change of 4.1% among films, against a bar of 3.5% and 19% for predicting no change", "least_change_taken_as_resolved": "7%"}, "dielectric constant κ": {"bar": "missed, with an error in a change of 37% (45% among films), against a bar of 15% and 90% for predicting no change", "least_change_taken_as_resolved": "57%"}, "Tauc gap": {"bar": "missed, with an error in a change of 23%, against a bar of 9% and 39% for predicting no change", "least_change_taken_as_resolved": "26%"}, "mean bond length": {"bar": "missed, with an error in a change of 2.7% among films, against a bar of 2% and 22% for predicting no change", "least_change_taken_as_resolved": "4%"}, "mean coordination number": {"bar": "missed, with an error in a change of 13% (15% among films), against a bar of 10% and 69% for predicting no change", "least_change_taken_as_resolved": "17%"}}}, "known_limit": "In the comparison with measurements, five of nine films with much La or Zr had a calculated κ of 1.6 to 1.8 times the measured one, though two of LaLuO₃ had a third too little. So a rise in κ that comes from adding either may not be real.", "atoms_in_the_cell": {"Al": 7, "Hf": 17, "La": 14, "N": 15, "O": 43}, "density_g_per_cm3": 7.52, "youngs_modulus_gpa": 133.802, "mean_coordination": 6.026, "mean_bond_length_angstrom": 2.281, "formation_energy_ev_per_atom": -3.102, "static_dielectric_constant": 24.712, "refractive_index": 2.208, "tauc_gap_ev": 3.868, "bulk_modulus_gpa": 124.605, "shear_modulus_gpa": 50.643, "electronic_dielectric_constant": 4.666, "hse06_gap_between_levels_at_gamma_ev": 3.766, "failures": [], "structure_from_the_learned_potential": {"cubic_cell_side_angstrom": 11.076, "positions_angstrom": {"Al": [[5.032, 4.576, 6.741], [0.979, 9.971, 5.673], [0.556, 10.098, 0.895], [4.129, 7.682, 0.879], [2.86, 8.151, 3.578], [0.783, 0.509, 9.275], [4.899, 9.127, 5.554]], "Hf": [[2.423, 2.511, 6.807], [0.366, 8.589, 8.905], [4.88, 7.712, 8.715], [10.954, 4.293, 4.594], [2.529, 0.11, 3.591], [6.826, 6.128, 1.002], [5.99, 9.147, 2.876], [8.045, 7.179, 9.348], [7.913, 3.779, 7.739], [0.476, 4.092, 8.843], [7.224, 6.819, 6.05], [3.427, 10.684, 10.852], [9.478, 8.077, 0.912], [3.194, 10.449, 7.454], [7.542, 4.216, 4.334], [10.04, 6.205, 7.09], [6.523, 9.584, 10.549]], "La": [[10.117, 1.668, 6.81], [1.281, 6.258, 0.58], [1.792, 2.452, 1.302], [4.159, 4.46, 10.016], [9.569, 4.16, 1.403], [8.399, 9.889, 6.961], [2.333, 6.413, 6.692], [10.376, 7.828, 4.112], [9.475, 0.678, 3.331], [8.979, 0.672, 10.436], [5.838, 1.283, 8.843], [5.96, 1.214, 5.001], [4.129, 4.788, 3.689], [5.733, 1.981, 1.471]], "N": [[2.253, 0.238, 5.764], [0.314, 6.137, 5.451], [8.682, 6.28, 11.058], [6.188, 7.435, 10.314], [0.56, 6.4, 8.544], [0.783, 2.061, 8.351], [4.107, 9.495, 3.887], [6.019, 5.342, 5.338], [8.274, 2.092, 8.763], [3.663, 3.801, 5.798], [2.11, 10.326, 9.274], [3.921, 1.54, 10.882], [0.261, 8.528, 10.97], [7.96, 5.866, 7.822], [10.041, 4.127, 7.408]], "O": [[6.029, 3.091, 3.512], [4.524, 5.921, 7.893], [5.197, 10.617, 6.481], [7.2, 10.496, 8.853], [8.815, 5.577, 5.151], [10.199, 9.815, 1.985], [3.919, 8.472, 6.928], [8.055, 0.458, 5.331], [2.235, 10.454, 1.441], [8.817, 1.963, 1.365], [2.668, 7.64, 1.892], [10.406, 10.41, 5.415], [10.499, 6.732, 2.075], [9.585, 8.075, 8.318], [6.638, 0.421, 0.072], [6.017, 4.397, 0.356], [0.329, 0.587, 11.035], [8.975, 7.905, 5.903], [7.614, 8.259, 1.931], [6.575, 8.082, 7.609], [3.638, 1.596, 2.949], [2.995, 4.465, 0.96], [3.18, 6.714, 4.504], [8.47, 9.097, 10.522], [3.728, 1.317, 7.803], [2.384, 4.172, 8.203], [10.464, 10.657, 8.556], [3.536, 7.042, 10.388], [6.387, 8.435, 4.839], [7.731, 5.168, 2.512], [5.244, 6.954, 2.047], [4.726, 9.778, 9.377], [0.613, 4.22, 2.746], [0.298, 4.045, 10.851], [9.361, 3.188, 3.902], [4.869, 9.373, 0.931], [6.534, 11.031, 2.97], [1.415, 9.095, 4.138], [1.345, 8.926, 7.04], [5.79, 3.622, 8.071], [0.796, 2.851, 5.561], [0.803, 0.977, 3.038], [7.524, 2.952, 5.98]]}}, "structure_relaxed_by_dft": {"cubic_cell_side_angstrom": 11.023, "positions_angstrom": {"Al": [[5.003, 4.53, 6.698], [0.968, 9.957, 5.642], [0.564, 10.076, 0.917], [4.137, 7.663, 0.858], [2.883, 8.148, 3.566], [0.769, 0.524, 9.242], [4.898, 9.08, 5.566]], "Hf": [[2.39, 2.471, 6.736], [0.372, 8.57, 8.865], [4.809, 7.651, 8.696], [10.841, 4.289, 4.582], [2.493, 0.131, 3.574], [6.81, 6.114, 1.016], [5.99, 9.071, 2.869], [7.985, 7.162, 9.288], [7.87, 3.76, 7.716], [0.48, 4.067, 8.787], [7.19, 6.76, 6.03], [3.435, 10.69, 10.813], [9.452, 8.031, 0.91], [3.162, 10.373, 7.448], [7.505, 4.143, 4.333], [10.011, 6.196, 7.06], [6.462, 9.545, 10.48]], "La": [[10.035, 1.654, 6.757], [1.304, 6.235, 0.596], [1.794, 2.45, 1.32], [4.124, 4.373, 9.973], [9.51, 4.121, 1.379], [8.308, 9.825, 6.859], [2.35, 6.328, 6.645], [10.348, 7.824, 4.077], [9.334, 0.66, 3.304], [8.931, 0.626, 10.382], [5.816, 1.239, 8.713], [5.811, 1.163, 4.9], [4.089, 4.763, 3.597], [5.807, 2.054, 1.405]], "N": [[2.233, 0.282, 5.744], [0.333, 6.137, 5.414], [8.65, 6.239, 10.994], [6.13, 7.406, 10.309], [0.576, 6.373, 8.501], [0.78, 2.053, 8.286], [4.128, 9.496, 3.903], [6.001, 5.288, 5.313], [8.26, 2.082, 8.744], [3.628, 3.788, 5.735], [2.094, 10.287, 9.265], [3.875, 1.619, 10.815], [0.276, 8.511, 10.926], [7.94, 5.833, 7.777], [9.999, 4.102, 7.336]], "O": [[5.998, 3.045, 3.493], [4.524, 5.86, 7.873], [5.205, 10.56, 6.51], [7.207, 10.414, 8.79], [8.811, 5.495, 5.1], [10.153, 9.768, 1.99], [3.901, 8.406, 6.906], [7.95, 0.437, 5.274], [2.241, 10.454, 1.444], [8.631, 1.972, 1.34], [2.682, 7.648, 1.88], [10.331, 10.336, 5.362], [10.47, 6.689, 2.068], [9.537, 8.049, 8.29], [6.552, 0.435, 11.019], [5.991, 4.381, 0.348], [0.322, 0.617, 11.002], [8.945, 7.82, 5.862], [7.641, 8.14, 2.021], [6.546, 7.998, 7.622], [3.644, 1.603, 2.968], [3.04, 4.481, 1.061], [3.202, 6.699, 4.47], [8.404, 9.074, 10.526], [3.693, 1.302, 7.754], [2.382, 4.153, 8.136], [10.41, 10.612, 8.518], [3.492, 7.038, 10.325], [6.39, 8.41, 4.863], [7.677, 5.085, 2.505], [5.235, 6.961, 2.069], [4.685, 9.764, 9.308], [0.575, 4.199, 2.739], [0.353, 4.017, 10.801], [9.299, 3.093, 3.9], [4.853, 9.355, 0.94], [6.574, 10.95, 2.902], [1.435, 9.084, 4.113], [1.363, 8.939, 7.015], [5.749, 3.581, 8.042], [0.762, 2.847, 5.52], [0.775, 0.992, 3.017], [7.471, 2.886, 5.977]]}}, "run_times": ["melt and quench on the learned potential PET-MAD-S 1.6 (with VASP's single points, to correct its pressure), 6 runs (96 to 103 atoms): 8,322 to 11,858 s each on 4 vCPUs (AMD EPYC, Intel Xeon).", "r²SCAN+rVV10 relaxation in VASP, 6 runs (96 to 103 atoms): 861 to 6,516 s each on 16 vCPUs (AMD EPYC, Intel Xeon).", "r²SCAN response to a field in VASP, 4 runs (96 to 103 atoms): 2,026 to 4,281 s each on 16 vCPUs (AMD EPYC, Intel Xeon).", "r²SCAN+rVV10 force constants in VASP, 4 runs (96 to 103 atoms): 812 to 2,646 s each on 16 vCPUs (Intel Xeon).", "r²SCAN+rVV10 elastic constants in VASP, 6 runs (96 to 103 atoms): 2,037 to 4,847 s each on 16 vCPUs (AMD EPYC, Intel Xeon).", "HSE06 levels in VASP, 4 runs (96 to 103 atoms): 358 to 642 s each on 16 vCPUs (AMD EPYC, Intel Xeon).", "r²SCAN optical spectrum in VASP, 4 runs (96 to 103 atoms): 675 to 2,762 s each on 16 vCPUs (AMD EPYC, Intel Xeon)."]}